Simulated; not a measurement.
{"formula": "LaSn2", "space_group": "Cmcm", "property": "relaxed structure and formation energy", "method": {"name": "r²SCAN", "program": "dft", "known_error": "On alloys and other crystals with few anions or none in our tests, it missed measured formation enthalpies by 0.05 eV per atom and volumes by 1.5% on average. Its competing phases and elements may have used any of our builds. Put on one zero, their energies agreed within 0.13 meV per atom in nine of ten, but about one magnetic run in fifty ended in another state."}, "notes": ["A learned potential took the relaxation's first steps, and DFT finished it. No distortion of lower symmetry was looked for, except any that an order of spins or orbitals brings, so the crystal may be unstable against one.", "The values with spin–orbit coupling rest on a further run, with no atom moved. All the others leave it out.", "The hull is built from a list of measured and predicted phases of these elements, in the same method. Most of those were relaxed by a learned potential and then loosely by DFT, which in a few left the potential's cell as it was.", "The states at the Fermi level are averaged over about 0.1 eV.", "A label such as Sn1 counts that element's sites, in the structure's order.", "The formation energy is relative to double hcp La and grey Sn.", "r²SCAN puts grey tin, the reference for Sn, about 0.1 eV per atom too far below white tin, the metal (against the real difference in Mehl et al., arXiv:2010.07168). So a metal's formation energy can be about 0.1 eV too high for each Sn atom, as our fit to measured intermetallics also finds, with a wide scatter. That changes its energy above the hull only where elemental Sn is a competing phase."], "structure": {"cell": {"a": 4.573, "b": 17.942, "c": 4.429}, "sites": [["La", "4c", 0, 0.1036, 0.25], ["Sn", "4c", 0, 0.4468, 0.25], ["Sn", "4c", 0, 0.7445, 0.25]], "relaxed_in": "r²SCAN", "before_relaxation": {"source": "a guess, made by putting other elements into another crystal's structure, and relaxing or resizing it with learned potentials", "space_group": "Cmcm", "cell": {"a": 4.602, "b": 17.252, "c": 4.44}, "sites": [["La", "4c", 0, 0.1019, 0.25], ["Sn", "4c", 0, 0.4426, 0.25], ["Sn", "4c", 0, 0.7443, 0.25]]}}, "values": {"formation_energy_eV_per_atom": -0.695, "energy_above_hull_meV_per_atom": 31, "cohesive_energy_eV_per_atom": 4.18, "band_gap_eV": 0.0, "states_at_fermi_level_per_eV_per_atom": 0.55, "unenhanced_sommerfeld_coefficient_mJ_per_K2_per_mol_of_atoms": 1.29, "density_g_per_cm3": 6.88, "volume_Å3_per_atom": 30.28, "magnetic_order": "none", "formation_energy_with_spin_orbit_eV_per_atom": -0.7, "band_gap_with_spin_orbit_eV": 0.0, "states_at_fermi_level_with_spin_orbit_per_eV_per_atom": 0.55, "dimensions_of_bonding": 3, "is_polar": false, "nearest_neighbours_Å": {"Sn–Sn": 2.92, "La–Sn": 3.31}, "neighbours": {"La": "10 Sn at 3.31 to 3.62 Å", "Sn1": "2 Sn at 2.92 Å (98° apart) and 6 La (4 at 3.31 and 2 at 3.62 Å)", "Sn2": "4 Sn at 3.19 Å and 4 La (2 at 3.41 and 2 at 3.51 Å)"}, "lowest_mixture_of_other_formulas": [{"formula": "La3Sn5", "space_group": "Fdd2", "share_of_atoms": 0.533, "formation_energy_eV_per_atom": -0.801, "structure_is_by_analogy": true}, {"formula": "La2Sn5", "space_group": "Cmmm", "share_of_atoms": 0.467, "formation_energy_eV_per_atom": -0.641, "structure_is_from": "the Materials Project"}], "energy_above_that_mixture_meV_per_atom": 31}, "notes_on_the_results": {"notes": ["Another structure of this formula, one from the Materials Project in space group Cmmm, lies 15 meV per atom below the crystal. That structure has a formation energy of −0.711 eV per atom and 29.5 Å³ per atom, and is listed with 6 atoms in its primitive cell. On its own mesh of k-points, that structure's gap is zero in r²SCAN. The Materials Project or the COD lists a sample in that space group.", "The relaxed crystal is itself among the listed phases, one built by analogy with a form of GdSn₂.", "No lower state came from starting with parallel or opposed spins."]}, "run_times": {"relaxation_and_ground_state": ["The learned potential PET-MAD, first guess at the structure, which DFT may not use (6 atoms): 9 s on 4 vCPUs (AMD EPYC).", "r²SCAN single point, 9 runs: from 7 s (6 atoms, 196 k-points, light settings) to 27 s (12 atoms, 80 k-points, spin-polarised, light settings) on 4 vCPUs (Intel Xeon), summing to 2.5 min.", "r²SCAN single point, 3 runs (12 atoms, spin-polarised, light settings): from 6 s to 9 s (both of those: 80 k-points) on 16 vCPUs, summing to 22 s.", "r²SCAN relaxation, 2 runs (6 atoms): 11 s (280 k-points, 7 steps) and 18 s (512 k-points, 5 steps) on 16 vCPUs (Intel Xeon).", "r²SCAN single point with band energies (6 atoms, 280 k-points, bands at 216 k-points): 10 s on 16 vCPUs (Intel Xeon).", "r²SCAN single point with density of states (6 atoms, 100 k-points, 800-point k-mesh for the density of states): 21 s on 4 vCPUs (Intel Xeon).", "r²SCAN+SOC single point with density of states (6 atoms, 100 k-points, 800-point k-mesh for the density of states): 33 s on 16 vCPUs (Intel Xeon).", "Together these used 37 vCPU-minutes."]}}